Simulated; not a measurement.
{"formula": "C2H18N8O8P2", "space_group": "P-1", "property": "band gap", "method": {"name": "HSE06, without phonons or spin–orbit coupling, but for the values that name the coupling", "program": "dft"}, "notes": ["Coordinates of k are in the reciprocal axes of the conventional cell."], "values": {"band_gap_eV": 6.73, "gap_type": "indirect", "valence_top_at": "zone-boundary point k = (0.5, 0, 0)", "conduction_bottom_at": "Γ", "least_direct_gap_eV": 6.88, "least_direct_gap_at": "Γ", "band_gap_with_spin_orbit_eV": 6.73}, "structure": {"cell": {"a": 6.736, "b": 6.649, "c": 7.363, "alpha": 84.74, "beta": 80.24, "gamma": 81.77}, "sites": [["C", "2i", 0.0567, 0.2425, 0.4457], ["H", "1a", 0, 0, 0], ["H", "1d", 0.5, 0, 0], ["H", "2i", 0.0752, 0.2329, 0.7211], ["H", "2i", 0.0888, 0.2382, 0.1655], ["H", "2i", 0.22, 0.7055, 0.6319], ["H", "2i", 0.221, 0.7159, 0.3945], ["H", "2i", 0.3142, 0.2156, 0.26], ["H", "2i", 0.4119, 0.3314, 0.6163], ["H", "2i", 0.4132, 0.086, 0.6369], ["H", "2i", 0.444, 0.488, 0.8447], ["P", "2i", 0.2874, 0.7487, 0.9995], ["O", "2i", 0.0572, 0.8239, 0.0336], ["O", "2i", 0.3086, 0.5829, 0.8544], ["O", "2i", 0.3624, 0.6537, 0.1741], ["O", "2i", 0.4071, 0.9213, 0.9067], ["N", "2i", 0.1536, 0.2425, 0.5897], ["N", "2i", 0.1608, 0.2318, 0.2765], ["N", "2i", 0.1454, 0.7494, 0.5231], ["N", "2i", 0.3668, 0.2147, 0.5606]], "relaxed_in": "r²SCAN+rVV10", "starting_structure": "a calculated one from the Materials Project"}, "ground_state": {"method": "r²SCAN+rVV10", "program": "dft", "energy_above_hull_meV_per_atom": 96, "band_gap_eV": 5.57, "magnetic_order": "none"}, "notes_on_the_results": {"notes": ["Spin–orbit coupling doesn't change the gap in r²SCAN on this structure, and so is taken not to change HSE06's."], "on_the_method": {"known_error": "In our tests on 19 crystals other than halides to which it gave over 6 eV, HSE06 missed the measured gap, mostly an edge of absorption, by 0.65 eV on average, and was usually too narrow."}}, "run_times": {"this_property": ["HSE06 single point with band energies (38 atoms, 3×3×3 k-mesh, bands at 7 k-points): 27 s on 16 vCPUs (AMD EPYC).", "r²SCAN single point, 2 runs (38 atoms): 7 s (36 k-points) and 15 s (140 k-points) on 16 vCPUs (AMD EPYC).", "r²SCAN single point with band energies, 2 runs (38 atoms, 36 k-points): 8 s (bands at 37 k-points) and 17 s (bands at 125 k-points) on 16 vCPUs (AMD EPYC).", "r²SCAN+SOC single point with band energies (38 atoms, 36 k-points, with a search for the band edges over many further k-points): 19 s on 16 vCPUs (AMD EPYC).", "Together these used 25 vCPU-minutes.", "Of these, the runs added for a study of the band edges with spin–orbit coupling (methods run: r²SCAN, r²SCAN+SOC) used 18 vCPU-minutes.", "A calculation may also rest on runs that weren't added for it."]}}